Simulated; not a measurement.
{"molecule": "SnCl(OEt)", "what": "The cross section and rate for the ionisation of chloro(ethoxo)tin by electrons, with its polarisability, in the gas", "formula": "C2H5ClOSn", "ligands": {"OEt": "ethoxo"}, "about": "Each species is calculated as one molecule in vacuum, in its lowest form found. Molecules are chosen to fill series, and some have never been made.", "series": ["The ions of MCl(OEt), in the gas", "The ions of SnClX, in the gas", "The ions of SnClₙ(OEt), in the gas"], "method": {"structure": "The lowest form found of the neutral, a singlet, from starts that the learned potential OrbMol-v2 proposed. It was relaxed in ωB97X-D3(BJ), in PySCF.", "cross_section": "The binary-encounter-Bethe (BEB) model of Kim and Rudd (Phys. Rev. A 50, 3954), a formula with no fitted constant, on the binding and kinetic energies of Hartree–Fock orbitals from PySCF 2.15.1. Those are in def2-TZVP. The level with the largest share (70%) of the orbital that ωB97X-D3(BJ)'s ion lacks is moved to ωB97M-V's vertical ionisation energy, as is any that lies above that, and the others keep Hartree–Fock's energies, which are often too deep. The rates depend strongly on those levels, so they're rougher than the peak. It's the total over all the ions that a collision gives, but leaves out excitation followed by autoionisation. Orbitals of like energies are listed together. Atoms beyond Ne have that basis uncontracted, and SBKJC core potentials, after Huo and Kim (Chem. Phys. Lett. 319, 576). Ionisation from those cores is left out.", "on_G₀W₀'s_levels": "The same sum, on ωB97X-D3(BJ)'s orbitals in that basis, with their binding energies from PySCF's G₀W₀ (density-fitted, by analytic continuation), and with no level moved. Each estimates a band of the photoelectron spectrum, without spin–orbit coupling, though beyond about 20 eV a real band often breaks up into satellites. Levels that DFT puts deeper than 40 eV only keep DFT's energies, and are marked so. A level's make-up is Löwdin's, in the free atoms' orbitals.", "dipole_and_polarisability": "ωB97M-V without its VV10 term, in PySCF, with all electrons in x2c-TZVPPall and diffuse functions. The polarisability is the electronic part alone, from the dipole in small static fields."}, "checks_against_measurements": ["On 13 measured peak cross sections of main-group molecules (etchants, CO2 and halides of Si, Ga, Ge and Sn), BEB on Hartree–Fock's levels is off by a mean of 1.54 Å² (20.6%), and it misses the limits that were set beforehand (20% in values, 50% in their differences, and 85% of those with the right sign). Its mean signed error is -9.8%, and its largest is 3.71 Å². Its differences between related molecules are 38% off, and 10 of the 11 that are clearly not zero have the right sign. On those 13, BEB on G₀W₀'s levels is off by 22.7%, and misses the limits too. On 7 more (alcohols, oxides of nitrogen and C2H2), which are too few to judge, the two are off by 12.5% and 20.6%, or 16.1% and 19.5% with a rough value for SiMe4.", "The rates, and the cross sections away from the peak, aren't checked.", "On 240 measured photoelectron bands up to 20 eV, of 50 small closed-shell molecules with no metal (matched in order), G₀W₀ is off by a mean of 0.24 eV (1.6%) and at most 1.0 eV, which passes the limit of 3% that was set beforehand. On 58 measured first bands of closed shells, many with heavy atoms, G₀W₀ is off by a mean of 0.15 eV (1.3%) and at most 0.5 eV, which passes the limit of 3% that was set beforehand. Radicals' aren't checked.", "On 16 measured polarisabilities (of hydrides, halides, three metallocenes and OsO4), ωB97M-V is off by a mean of 0.31 Å³ (3.6%), which passes the limit of 6% that was set beforehand, as do its trends. It had no case like this one, so this counts as unchecked."], "doubts": ["Some of these results are doubtful; see the notes after them."], "vertical_ionisation_energy_eV": {"ωB97M-V": 9.88, "PBE0-D3(BJ)": 9.6, "r²SCAN-D4": 9.45, "B2GP-PLYP-D3(BJ)": 10.15, "CCSD(T)": 10.0}, "Hartree–Fock_orbitals_[binding_eV,kinetic_eV,electrons]": [[10.1, 19.2, 2, "moved to the ionisation energy"], [11.7, 47.5, 2], [11.9, 44.1, 2], [12.2, 22.8, 2], [12.3, 25.7, 2], [14.1, 28.8, 2], [14.2, 33.0, 2], [15.1, 33.6, 2], [15.9, 31.8, 2], [17.1, 33.2, 2], [18.2, 31.6, 2], [22.6, 38.2, 2], [27.2, 39.4, 2], [28.7, 14.2, 2], [35.7, 68.4, 2], [305.8, 436.0, 4], [558.8, 794.5, 2]], "BEB_cross_section_Å²": {"10 eV": 0.0212, "12 eV": 0.416, "15 eV": 1.97, "20 eV": 5.13, "30 eV": 9.51, "50 eV": 13.0, "70 eV": 13.7, "100 eV": 13.2, "200 eV": 10.4, "500 eV": 6.02, "1000 eV": 3.63}, "its_peak": {"eV": 72, "Å²": 13.7}, "BEB_rate_coefficient_for_Maxwellian_electrons_m³_per_s": {"kT = 2 eV": {"value": 3.1e-16, "with_the_methods'_highest_and_lowest_ionisation_energies": [2.8e-16, 3.6e-16]}, "kT = 3 eV": {"value": 2.7e-15, "with_the_methods'_highest_and_lowest_ionisation_energies": [2.5e-15, 2.9e-15]}, "kT = 5 eV": {"value": 1.8e-14, "with_the_methods'_highest_and_lowest_ionisation_energies": [1.8e-14, 1.9e-14]}, "kT = 10 eV": {"value": 9.5e-14, "with_the_methods'_highest_and_lowest_ionisation_energies": [9.4e-14, 9.8e-14]}}, "on_G₀W₀'s_levels": {"G₀W₀_levels_[binding_eV,kinetic_eV,electrons,make-up]": [[10.0, 25.3, 2, "29% Sn 5s, 23% Cl 3p"], [10.4, 51.4, 2, "61% O 2p"], [10.8, 44.6, 2, "45% O 2p, 21% Cl 3p"], [11.5, 23.2, 4, "86% Cl 3p"], [13.3, 31.7, 4, "43% C 2p, 32% H 1s"], [13.9, 36.2, 2, "38% C 2p, 24% O 2p"], [14.8, 28.8, 2, "40% C 2p"], [15.8, 30.6, 2, "52% C 2p, 22% H 1s"], [16.7, 30.3, 2, "28% O 2p, 27% C 2p"], [20.3, 39.2, 2, "31% C 2s, 29% H 1s"], [23.9, 40.8, 2, "50% C 2s, 26% H 1s"], [24.1, 14.3, 2, "88% Cl 3s"], [30.1, 68.2, 2, "64% O 2s"], [279.9, 435.5, 4, "99% C 1s", "DFT's"], [522.6, 793.9, 2, "100% O 1s", "DFT's"]], "BEB_cross_section_Å²": {"12 eV": 0.668, "15 eV": 2.6, "20 eV": 6.21, "30 eV": 11.1, "50 eV": 14.8, "70 eV": 15.4, "100 eV": 14.7, "200 eV": 11.5, "500 eV": 6.61, "1000 eV": 3.98}, "its_peak": {"eV": 70, "Å²": 15.4}, "BEB_rate_coefficient_for_Maxwellian_electrons_m³_per_s": {"kT = 2 eV": 4e-16, "kT = 3 eV": 3.4e-15, "kT = 5 eV": 2.2e-14, "kT = 10 eV": 1.1e-13}, "agreement": "Its first level, at 10.02 eV, is 1% above ωB97M-V's vertical ionisation energy. Its peak is 12% above that on Hartree–Fock's levels, and its rate at kT = 3 eV is 27% above theirs."}, "in_ωB97M-V": {"dipole_moment_D": 1.73, "mean_polarisability_Å³": 12.5}, "atoms_in_ωB97X-D3(BJ)_Å": "Sn 0.000 0.000 0.000; Cl 1.944 -1.204 -0.646; C 2.803 1.244 2.175; C 2.273 1.841 0.883; O 0.886 1.578 0.731; H 2.724 0.153 2.150; H 3.856 1.504 2.315; H 2.235 1.619 3.029; H 2.835 1.442 0.031; H 2.397 2.929 0.888", "notes_on_the_results": {"doubts": ["In B2GP-PLYP-D3(BJ), SnCl(OEt)⁺ at the neutral's structure slid away from the electronic state that it started in."]}, "run_times": ["ωB97X-D3(BJ) relaxations of a neutral species, with its vibrations, and its single points in four functionals and with spin–orbit coupling, and its ions at that structure, its Hartree–Fock orbitals and its dipole in small fields, in PySCF (10 atoms): 870 s on 8 vCPUs (AMD EPYC).", "ωB97X-D3(BJ) single points of a neutral and its cation, with the neutral's Hartree–Fock orbitals and G0W0 levels, in PySCF (10 atoms): 79 s on 4 vCPUs (Intel Xeon)."]}